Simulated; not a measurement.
{"material": "amorphous Y₂O₃ on monolayer WSe₂", "family": "amorphous insulators on monolayer channels", "design": {"channel": "WSe2", "host": "Y", "guest": null, "share": 0.2, "nitrogen": 0}, "what": "one periodic stack of amorphous Y₂O₃ and monolayer WSe₂, with two interfaces", "formula": "W12Y46H8O73Se24", "method": "A stack is periodic, with one perfect trigonal prismatic sheet of 12 formula units between the two faces of a film of the insulator. The film was melted and quenched alone by the learned potential PET-MAD, with every mass set to 25 u, and four hydrogens on each face, which extra anions balance (two H₂O in an oxide). Restraints kept it within 21 Å, the anions apart, and each hydrogen on an anion near its face. That potential, with D3's dispersion, laid the sheet on the film and set the stack's height. Then r²SCAN+rVV10 relaxed its atoms for up to about eight steps at Γ, and r²SCAN at one other k-point lined up the sheet and the film's middle by the potentials at their atoms. The insulator's edges are medians over 6 cells of the glass alone, which PET-MAD quenched and r²SCAN relaxed. They are from PBE0 with 1/ε∞ of exact exchange, in one snapshot of PET-MAD's zero-point and 300 K vibrations. The sheet is cut from the 2H crystal, as r²SCAN+rVV10 relaxes that. Its edges are the free sheet's in HSE06, each moved as spin–orbit coupling moves r²SCAN's. The code is our DFT code, but for the crystal, the spin–orbit shifts and the glass's ε∞, which are VASP's.", "check_against_measurements": {"summary": "This method failed its check, against 20 barriers for holes by photoemission on MoS₂ and WS₂ of one or more layers. A change of insulator was 1.31 eV off (root mean square), where 0.5 was allowed and predicting no change gives 1.28. The values were 1.0 eV off, and the worst, one each of TiO₂ and ZnO, 2.5 eV. Three changes of channel on silica were 0.95 eV off, against 0.57. Six conduction edges by internal photoemission were from 0.4 eV too low to 1.4 eV too high. These figures are from before hydrogen was tethered to the anions in the melt. The channel's gap, which the barrier for electrons subtracts, is unchecked, as are the density, the permittivity and the bonds.", "properties": {}}, "caveats": ["The barriers rest on the dipoles of the film's faces, which the potential and the assumed amount of hydrogen set, and the standard errors leave that out. The potential feels no long-range field, and nothing keeps a film unpolarised. So a stack's barriers are for the film's middle, between faces whose own can differ by 2 eV. An insulator that is grown on a sheet may meet it quite differently, and its screening of the sheet's gap isn't included.", "A stack has a gap if r²SCAN gives it over 0.3 eV at its one k-point. The others are averaged in, and the mean is unsound if they are the majority.", "By our own rule, a cell is partly crystallised if its cations' strongest Bragg peak is over half a perfect crystal's. Glassy ones have 0.15 to 0.4 of it, and some lie between.", "The hybrid's gaps of these glasses can miss those of real films by about 2 eV either way. Silica's is 9.9 eV against a measured 8.9 (Afanas'ev and Stesmans, 2000).", "The quick quench leaves defects in some films, such as molecules of water, or silicon with under four anions."], "this_stack": {"electron_barrier_ev": 2.294, "hole_barrier_ev": 1.407, "r2scan_gap_at_one_k_point_ev": 1.983}, "mean_of_all_stacks": {"electron_barrier_ev": 2.55, "hole_barrier_ev": 1.151, "percent_with_a_gap": 100.0}, "partly_crystallised": false, "strongest_bragg_peak_of_the_cations": 0.239, "closest_pair_across_without_hydrogen": {"atoms": "Se–O", "angstrom": 3.06}, "hydrogens_on_no_anion": 0, "quench_ps": 14.4, "structure_from_learned_potential": {"lattice_angstrom": [[11.424, 0.0, 0.0], [-5.712, 9.894, 0.0], [0.0, 0.0, 24.714]], "sites_fractional": [["W", 0.1422, 0.644, 0.0656], ["Se", 0.8089, 0.3114, 0.9994], ["Se", 0.8105, 0.3118, 0.1334], ["W", 0.309, 0.9772, 0.0659], ["Se", 0.9762, 0.6444, 0.9982], ["Se", 0.977, 0.6459, 0.1333], ["W", 0.1414, 0.145, 0.065], ["Se", 0.8093, 0.8118, 0.9989], ["Se", 0.811, 0.8126, 0.1327], ["W", 0.3079, 0.4788, 0.0652], ["Se", 0.9754, 0.1448, 0.9979], ["Se", 0.9761, 0.1456, 0.1328], ["W", 0.476, 0.8122, 0.0664], ["Se", 0.1428, 0.4786, 0.9975], ["Se", 0.1417, 0.4775, 0.1332], ["W", 0.4758, 0.3112, 0.0656], ["Se", 0.1435, 0.978, 0.9982], ["Se", 0.1417, 0.9795, 0.1319], ["W", 0.6433, 0.6449, 0.0661], ["Se", 0.3094, 0.3116, 0.9982], ["Se", 0.3068, 0.3123, 0.1313], ["W", 0.8093, 0.9793, 0.0659], ["Se", 0.477, 0.6466, 0.9994], ["Se", 0.4754, 0.6439, 0.1328], ["W", 0.6424, 0.1439, 0.0662], ["Se", 0.3097, 0.8113, 0.9985], ["Se", 0.3082, 0.8098, 0.133], ["W", 0.8102, 0.4793, 0.0661], ["Se", 0.4755, 0.1436, 0.9987], ["Se", 0.4758, 0.1444, 0.1329], ["W", 0.9767, 0.8112, 0.0654], ["Se", 0.6427, 0.4777, 0.999], ["Se", 0.6423, 0.4779, 0.1332], ["W", 0.9771, 0.3119, 0.0654], ["Se", 0.6414, 0.9775, 0.999], ["Se", 0.6433, 0.9786, 0.1338], ["O", 0.3715, 0.4191, 0.3351], ["Y", 0.6227, 0.4493, 0.8378], ["O", 0.6581, 0.575, 0.3447], ["Y", 0.5414, 0.4073, 0.5178], ["O", 0.6737, 0.8454, 0.359], ["Y", 0.0378, 0.513, 0.8003], ["O", 0.7514, 0.5189, 0.5678], ["O", 0.1116, 0.2977, 0.4738], ["O", 0.027, 0.5891, 0.295], ["O", 0.9856, 0.5056, 0.603], ["Y", 0.8486, 0.9616, 0.2878], ["O", 0.2123, 0.9946, 0.4556], ["O", 0.8502, 0.437, 0.3707], ["Y", 0.4738, 0.1064, 0.8207], ["O", 0.28, 0.9466, 0.24], ["Y", 0.5192, 0.6497, 0.3231], ["Y", 0.0504, 0.9768, 0.6282], ["Y", 0.3106, 0.374, 0.6133], ["Y", 0.2377, 0.7989, 0.5987], ["O", 0.5866, 0.753, 0.7655], ["O", 0.3117, 0.6334, 0.3138], ["O", 0.8156, 0.4123, 0.8101], ["O", 0.77, 0.4341, 0.6801], ["Y", 0.5954, 0.4598, 0.7113], ["O", 0.6945, 0.6347, 0.6564], ["O", 0.3889, 0.3343, 0.4478], ["Y", 0.3612, 0.0003, 0.4006], ["Y", 0.3001, 0.2178, 0.7425], ["Y", 0.5908, 0.0526, 0.5115], ["Y", 0.9046, 0.7632, 0.8066], ["Y", 0.7188, 0.7283, 0.4248], ["Y", 0.8993, 0.6583, 0.5099], ["O", 0.4712, 0.9092, 0.4449], ["O", 0.2173, 0.7071, 0.6816], ["Y", 0.6337, 0.0095, 0.3761], ["O", 0.1738, 0.8055, 0.3701], ["Y", 0.887, 0.6313, 0.6435], ["O", 0.6495, 0.7823, 0.2524], ["O", 0.02, 0.3847, 0.8648], ["O", 0.2773, 0.0378, 0.781], ["O", 0.1167, 0.1487, 0.686], ["O", 0.7343, 0.6113, 0.7693], ["O", 0.7704, 0.1372, 0.4497], ["O", 0.0674, 0.7214, 0.7962], ["O", 0.8726, 0.937, 0.7835], ["Y", 0.2074, 0.1643, 0.4905], ["Y", 0.1094, 0.4724, 0.6634], ["Y", 0.8657, 0.631, 0.3306], ["Y", 0.8937, 0.3452, 0.3014], ["O", 0.0508, 0.0565, 0.5501], ["Y", 0.227, 0.2152, 0.3], ["O", 0.2491, 0.9788, 0.6516], ["O", 0.3687, 0.1526, 0.3381], ["O", 0.6129, 0.8697, 0.5353], ["O", 0.4228, 0.3021, 0.6657], ["Y", 0.2853, 0.4325, 0.8331], ["O", 0.7805, 0.1431, 0.567], ["O", 0.1598, 0.242, 0.7964], ["O", 0.4653, 0.4802, 0.8865], ["Y", 0.7738, 0.3347, 0.5961], ["O", 0.3113, 0.4984, 0.6797], ["O", 0.7906, 0.6458, 0.8786], ["Y", 0.4823, 0.1294, 0.2707], ["Y", 0.519, 0.3606, 0.3787], ["Y", 0.632, 0.7113, 0.5865], ["O", 0.132, 0.1525, 0.3819], ["O", 0.354, 0.2345, 0.5582], ["O", 0.1222, 0.3604, 0.5964], ["Y", 0.9653, 0.1827, 0.4062], ["Y", 0.4342, 0.1416, 0.6164], ["Y", 0.665, 0.0019, 0.6346], ["O", 0.0732, 0.3912, 0.365], ["O", 0.4895, 0.627, 0.4225], ["O", 0.8972, 0.9637, 0.4381], ["O", 0.6736, 0.4768, 0.4488], ["Y", 0.0499, 0.926, 0.3955], ["Y", 0.9841, 0.1536, 0.7462], ["O", 0.032, 0.7776, 0.5804], ["O", 0.4288, 0.8845, 0.79], ["Y", 0.0711, 0.5767, 0.3983], ["O", 0.911, 0.7088, 0.4172], ["O", 0.9754, 0.8152, 0.7], ["O", 0.4386, 0.4177, 0.7818], ["O", 0.8277, 0.1291, 0.3321], ["O", 0.6725, 0.1307, 0.8074], ["O", 0.5662, 0.1851, 0.409], ["Y", 0.4213, 0.7191, 0.4873], ["O", 0.6919, 0.2739, 0.277], ["O", 0.5896, 0.2641, 0.8804], ["O", 0.6289, 0.1724, 0.6538], ["O", 0.9375, 0.8459, 0.3179], ["O", 0.7833, 0.059, 0.881], ["O", 0.4526, 0.9522, 0.323], ["Y", 0.7971, 0.2708, 0.8738], ["Y", 0.6783, 0.9451, 0.804], ["O", 0.2684, 0.6591, 0.5523], ["O", 0.7583, 0.0444, 0.7179], ["Y", 0.401, 0.6885, 0.7224], ["O", 0.4584, 0.5301, 0.5549], ["Y", 0.1019, 0.4637, 0.5264], ["Y", 0.187, 0.8578, 0.7319], ["O", 0.2259, 0.5773, 0.4487], ["O", 0.3967, 0.2562, 0.2403], ["Y", 0.7397, 0.2654, 0.735], ["O", 0.0348, 0.1256, 0.2611], ["O", 0.9731, 0.3485, 0.7301], ["O", 0.9551, 0.5016, 0.4793], ["O", 0.4414, 0.9687, 0.5787], ["O", 0.6155, 0.2548, 0.5317], ["O", 0.8234, 0.9174, 0.6201], ["O", 0.2593, 0.5812, 0.7916], ["O", 0.5572, 0.789, 0.6561], ["Y", 0.2745, 0.4311, 0.4112], ["Y", 0.2365, 0.7755, 0.2927], ["Y", 0.7502, 0.8128, 0.7074], ["O", 0.5497, 0.2689, 0.7623], ["Y", 0.7553, 0.3367, 0.4463], ["O", 0.7679, 0.7524, 0.5127], ["Y", 0.8495, 0.9947, 0.5258], ["H", 0.2382, 0.5406, 0.3119], ["H", 0.4272, 0.3151, 0.2095], ["H", 0.6298, 0.7539, 0.2153], ["H", 0.2247, 0.9569, 0.2131], ["H", 0.8449, 0.0459, 0.9031], ["H", 0.367, 0.8026, 0.8095], ["H", 0.8072, 0.6636, 0.9165], ["H", 0.491, 0.5316, 0.9194]]}, "structure_after_r2scan": {"lattice_angstrom": [[11.424, 0.0, 0.0], [-5.712, 9.894, 0.0], [0.0, 0.0, 24.714]], "sites_fractional": [["W", 0.1267, 0.6369, 0.0648], ["Se", 0.7937, 0.3053, 0.9984], ["Se", 0.7943, 0.3049, 0.1321], ["W", 0.2932, 0.9711, 0.0654], ["Se", 0.9606, 0.638, 0.9974], ["Se", 0.9606, 0.6385, 0.1327], ["W", 0.1262, 0.1385, 0.0649], ["Se", 0.7936, 0.8058, 0.9973], ["Se", 0.7949, 0.806, 0.1319], ["W", 0.2922, 0.4713, 0.0645], ["Se", 0.9611, 0.1388, 0.9971], ["Se", 0.9602, 0.1389, 0.1328], ["W", 0.4605, 0.8057, 0.0653], ["Se", 0.1271, 0.4716, 0.9963], ["Se", 0.1267, 0.471, 0.1329], ["W", 0.4599, 0.3048, 0.0649], ["Se", 0.1273, 0.9718, 0.9973], ["Se", 0.1257, 0.9722, 0.1322], ["W", 0.6271, 0.6379, 0.0649], ["Se", 0.2931, 0.3045, 0.9969], ["Se", 0.2917, 0.3052, 0.132], ["W", 0.7936, 0.9731, 0.0647], ["Se", 0.4601, 0.6395, 0.998], ["Se", 0.4596, 0.6374, 0.1324], ["W", 0.6258, 0.137, 0.0648], ["Se", 0.2936, 0.8049, 0.9975], ["Se", 0.2928, 0.8031, 0.1326], ["W", 0.7933, 0.4726, 0.0652], ["Se", 0.4587, 0.1373, 0.9973], ["Se", 0.4609, 0.1382, 0.1324], ["W", 0.9606, 0.8049, 0.0647], ["Se", 0.6264, 0.4706, 0.9974], ["Se", 0.6267, 0.4716, 0.1329], ["W", 0.9621, 0.3055, 0.0646], ["Se", 0.6258, 0.971, 0.9972], ["Se", 0.6272, 0.9723, 0.133], ["O", 0.377, 0.4229, 0.335], ["Y", 0.6287, 0.4487, 0.836], ["O", 0.6634, 0.579, 0.3452], ["Y", 0.5458, 0.4086, 0.5184], ["O", 0.682, 0.8513, 0.3607], ["Y", 0.0361, 0.5078, 0.8035], ["O", 0.755, 0.5182, 0.5686], ["O", 0.1178, 0.3003, 0.4744], ["O", 0.0337, 0.5932, 0.2963], ["O", 0.9894, 0.5041, 0.6031], ["Y", 0.8556, 0.9661, 0.2901], ["O", 0.2194, 0.9996, 0.456], ["O", 0.8539, 0.4406, 0.3713], ["Y", 0.4664, 0.1013, 0.8196], ["O", 0.2867, 0.9505, 0.2395], ["Y", 0.5251, 0.6557, 0.3248], ["Y", 0.0538, 0.9752, 0.6301], ["Y", 0.3163, 0.3773, 0.6135], ["Y", 0.2404, 0.7986, 0.5988], ["O", 0.5847, 0.757, 0.7678], ["O", 0.3169, 0.6366, 0.3127], ["O", 0.8092, 0.4062, 0.8088], ["O", 0.7759, 0.4313, 0.6806], ["Y", 0.6028, 0.4574, 0.7097], ["O", 0.6997, 0.6338, 0.6562], ["O", 0.3929, 0.3364, 0.4482], ["Y", 0.3677, 0.0046, 0.4011], ["Y", 0.3043, 0.2191, 0.7412], ["Y", 0.5971, 0.0525, 0.5129], ["Y", 0.912, 0.7641, 0.804], ["Y", 0.7253, 0.7319, 0.4253], ["Y", 0.9015, 0.6576, 0.5106], ["O", 0.4783, 0.9137, 0.4453], ["O", 0.2156, 0.7026, 0.6802], ["Y", 0.64, 0.0156, 0.3766], ["O", 0.1804, 0.8099, 0.3709], ["Y", 0.8937, 0.6306, 0.6446], ["O", 0.6571, 0.791, 0.2538], ["O", 0.0043, 0.3894, 0.8726], ["O", 0.2695, 0.0385, 0.7823], ["O", 0.1211, 0.1498, 0.6863], ["O", 0.7357, 0.6154, 0.768], ["O", 0.7743, 0.1409, 0.4499], ["O", 0.0689, 0.7152, 0.7952], ["O", 0.8771, 0.9381, 0.7837], ["Y", 0.212, 0.1668, 0.4921], ["Y", 0.1112, 0.4702, 0.665], ["Y", 0.8707, 0.634, 0.331], ["Y", 0.899, 0.3489, 0.3036], ["O", 0.0572, 0.0571, 0.552], ["Y", 0.2325, 0.2195, 0.2996], ["O", 0.2538, 0.9784, 0.6531], ["O", 0.3708, 0.1551, 0.3386], ["O", 0.6181, 0.8711, 0.5368], ["O", 0.4279, 0.3036, 0.6649], ["Y", 0.3073, 0.4436, 0.829], ["O", 0.7861, 0.1435, 0.568], ["O", 0.1687, 0.2523, 0.7959], ["O", 0.477, 0.4869, 0.8867], ["Y", 0.7777, 0.3342, 0.5963], ["O", 0.3136, 0.4981, 0.6813], ["O", 0.797, 0.6435, 0.8768], ["Y", 0.4873, 0.1332, 0.2726], ["Y", 0.5241, 0.3648, 0.3795], ["Y", 0.6376, 0.7117, 0.5869], ["O", 0.1328, 0.1531, 0.3797], ["O", 0.3597, 0.2372, 0.5586], ["O", 0.1275, 0.3621, 0.5971], ["Y", 0.9701, 0.1853, 0.4079], ["Y", 0.4374, 0.1409, 0.6162], ["Y", 0.6705, 0.0016, 0.6354], ["O", 0.0783, 0.3953, 0.3659], ["O", 0.4948, 0.6306, 0.422], ["O", 0.9062, 0.9691, 0.44], ["O", 0.6791, 0.4805, 0.4495], ["Y", 0.0563, 0.9294, 0.3961], ["Y", 0.9909, 0.1552, 0.7467], ["O", 0.0344, 0.7771, 0.5813], ["O", 0.3994, 0.877, 0.7798], ["Y", 0.076, 0.5811, 0.3996], ["O", 0.9176, 0.7112, 0.4179], ["O", 0.9773, 0.8132, 0.7018], ["O", 0.4496, 0.4206, 0.7795], ["O", 0.8355, 0.1344, 0.3333], ["O", 0.6629, 0.1205, 0.8085], ["O", 0.5738, 0.191, 0.4055], ["Y", 0.4265, 0.7213, 0.4878], ["O", 0.6977, 0.2756, 0.2753], ["O", 0.5827, 0.2594, 0.8799], ["O", 0.6313, 0.1707, 0.6536], ["O", 0.9422, 0.8479, 0.3193], ["O", 0.7939, 0.0644, 0.8818], ["O", 0.4574, 0.9552, 0.3234], ["Y", 0.7868, 0.2653, 0.874], ["Y", 0.691, 0.9484, 0.8049], ["O", 0.273, 0.6611, 0.5524], ["O", 0.7627, 0.0479, 0.7195], ["Y", 0.4023, 0.6927, 0.7216], ["O", 0.4629, 0.5323, 0.5547], ["Y", 0.1066, 0.4653, 0.5271], ["Y", 0.1966, 0.8573, 0.7334], ["O", 0.2311, 0.5803, 0.4492], ["O", 0.4, 0.2572, 0.2377], ["Y", 0.7391, 0.258, 0.7355], ["O", 0.0404, 0.1243, 0.259], ["O", 0.9751, 0.346, 0.7327], ["O", 0.9591, 0.5023, 0.48], ["O", 0.4443, 0.968, 0.579], ["O", 0.62, 0.2548, 0.5311], ["O", 0.8274, 0.9174, 0.6215], ["O", 0.2594, 0.5822, 0.7918], ["O", 0.5619, 0.7881, 0.6571], ["Y", 0.2793, 0.4343, 0.4114], ["Y", 0.2418, 0.7792, 0.2935], ["Y", 0.75, 0.808, 0.7085], ["O", 0.5462, 0.2612, 0.761], ["Y", 0.759, 0.3384, 0.4467], ["O", 0.7729, 0.7542, 0.5133], ["Y", 0.8563, 0.9952, 0.5277], ["H", 0.2424, 0.5441, 0.3126], ["H", 0.4548, 0.3395, 0.2183], ["H", 0.639, 0.7647, 0.2164], ["H", 0.228, 0.9694, 0.218], ["H", 0.8724, 0.0676, 0.8975], ["H", 0.348, 0.7971, 0.8024], ["H", 0.8296, 0.6495, 0.913], ["H", 0.5201, 0.559, 0.9125]]}, "definitions": "The barrier for holes is the channel's valence edge less the insulator's, and that for electrons is the insulator's conduction edge less the channel's. By our own rule, the glass's valence edge passes over one filled level for every 20 anions, which in oxides usually puts it 0.2 to 0.7 eV under the highest, and with nitrogen can put it further. Its conduction edge passes over up to as many empty levels that are spread over fewer than ten atoms.", "run_times": ["r²SCAN and HSE06 on the channel in our DFT code, 2 runs (3 to 12 atoms): 24 to 45 s each on 16 vCPUs (AMD EPYC, Intel Xeon).", "melt, quench and vibrations of the glass with PET-MAD, 6 runs (100 atoms): 794 to 1,457 s each on 4 vCPUs (AMD EPYC, Intel Xeon).", "r²SCAN relaxation of the glass in our DFT code, 6 runs (100 atoms): 71 to 793 s each on 16 vCPUs (AMD EPYC, Intel Xeon).", "levels of the glass in our DFT code, once with HSE06 and twice with dielectric-dependent PBE0, 6 runs (100 atoms): 268 to 374 s each on 16 vCPUs (AMD EPYC, Intel Xeon).", "melt and quench of the film with PET-MAD, 16 runs (127 atoms): 957 to 2,877 s each on 4 vCPUs (AMD EPYC, Intel Xeon).", "relaxation of the sheet on the film with PET-MAD and D3, 16 runs (163 atoms): 288 to 677 s each on 4 vCPUs (AMD EPYC).", "r²SCAN+rVV10 relaxation of the stack in our DFT code, 16 runs (163 atoms): 70 to 214 s each on 16 vCPUs (AMD EPYC, Intel Xeon)."]}